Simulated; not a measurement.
{"formula": "C8H10BaN2O7", "space_group": "C2/c", "property": "orbital make-up of the electronic states", "method": {"name": "r²SCAN+rVV10, with Löwdin's projections of the states", "program": "our DFT code", "known_error": "In our tests on 61 crystals, our DFT code and VASP agreed within 0.05 eV on a centre and 1 point on a share nine times in ten, but another choice of orbitals often changes a share by 10 to 60% of itself, and typically moves a centre by 0.1 eV, or by 0.3 for an early metal's d and 0.7 for a metal's p."}, "notes": ["Our DFT code projects the states on free atoms' orbitals, made orthogonal by Löwdin's method, and our own script averages over energy, so counts and shares are approximate.", "A shell's centre is the mean energy of the middle 80% of its filled states, over all its element's atoms, and its marks are the means around their 10% and 90% points. Its count includes its share of the bonds, so a formally empty shell has one too.", "What a shell has below the lowest energy that is counted, as in the 2s bands of N, O and F, is left out, so its count can be short.", "Energies are from the valence-band top, and states are counted down to −12 eV, or −17 for Ba 5p. A shell may have gaps between its marks, so its centre is a mean and needn't be a level. Weight in a distant band can pull a mark far out, and the centre too.", "The shares of the highest filled and the lowest empty state are means over any states that are degenerate with them. Those within 0.3 eV can differ, since a flatter band nearby can outweigh that state.", "The rest of the states lies in shells that aren't named, such as most elements' outer s, or in no orbital, as between the atoms. Most metals' empty p shells aren't projected on, so their neighbours' counts and shares take in part of that weight.", "The empty d shell of Ba is projected on for the shares, and not for the counts.", "The d shell of Ba is wide enough to take in part of the neighbours' states, so its weight in the filled states can be too high.", "These states are calculated without spin–orbit coupling, which would split Ba 5p.", "The remaining notes are on the crystal's structure and ground state.", "The gap in r²SCAN+rVV10 is typically 20 to 30% too narrow, by our tests."], "values": {"filled_shells": {"Ba 5p": {"electrons_per_atom": 6.0, "centre_eV": -10.31, "lower_mark_eV": -10.6, "upper_mark_eV": -8.6}, "C 2p": {"electrons_per_atom": 2.3, "centre_eV": -5.9, "lower_mark_eV": -8.9, "upper_mark_eV": -2.8}, "O 2p": {"electrons_per_atom": 4.8, "centre_eV": -3.05, "lower_mark_eV": -6.9, "upper_mark_eV": -0.6}, "N 2p": {"electrons_per_atom": 3.1, "centre_eV": -5.07, "lower_mark_eV": -9.2, "upper_mark_eV": -0.7}, "H 1s": {"electrons_per_atom": 0.6, "centre_eV": -5.7, "lower_mark_eV": -8.0, "upper_mark_eV": -2.7}}, "shares_within_0.3_eV_of_the_valence_band_top_percent": {"O 2p": 69, "N 2p": 14, "C 2p": 11, "H 1s": 3, "Ba 5d": 1, "the rest": 4}, "shares_within_0.3_eV_of_the_conduction_band_bottom_percent": {"C 2p": 47, "O 2p": 19, "N 2p": 13, "H 1s": 11, "Ba 5d": 2, "the rest": 8}, "shares_of_the_highest_filled_state_percent": {"O 2p": 64, "N 2p": 17, "C 2p": 11, "H 1s": 5, "the rest": 3}, "shares_of_the_lowest_empty_state_percent": {"C 2p": 40, "H 1s": 28, "O 2p": 15, "N 2p": 7, "Ba 5d": 2, "the rest": 9}}, "structure": {"cell": {"a": 4.565, "b": 13.162, "c": 17.715, "beta": 94.51}, "sites": [["Ba", "4e", 0, 0.075, 0.25], ["C", "8f", 0.0655, 0.4313, 0.1448], ["C", "8f", 0.0865, 0.2077, 0.0594], ["C", "8f", 0.1207, 0.3718, 0.4161], ["C", "8f", 0.2033, 0.3555, 0.9816], ["O", "4e", 0, 0.7257, 0.25], ["O", "8f", 0.0484, 0.1673, 0.3906], ["O", "8f", 0.0433, 0.4873, 0.8334], ["O", "8f", 0.1877, 0.1036, 0.8319], ["N", "8f", 0.0529, 0.3054, 0.0402], ["H", "8f", 0.0429, 0.3856, 0.938], ["H", "8f", 0.07, 0.2265, 0.7897], ["H", "8f", 0.1737, 0.0797, 0.9934], ["H", "8f", 0.2355, 0.4261, 0.4542], ["H", "8f", 0.2158, 0.1721, 0.6115]], "relaxed_in": "r²SCAN+rVV10", "starting_structure": "a measured one from the Crystallography Open Database"}, "ground_state": {"method": "r²SCAN+rVV10", "program": "our DFT code", "energy_above_hull_meV_per_atom": 149, "magnetic_order": "none"}, "notes_on_the_results": {"notes": ["The highest energy at which Ba 5p holds most of the states is −10.16 eV, with no empty range between that and the next filled states."]}, "run_times": {"this_property": ["Our DFT code, r²SCAN+rVV10 single point with density of states, 2 runs (56 atoms, 108 k-points, 676-point k-mesh for the density of states): 2.2 to 3.1 min each on 16 vCPUs (AMD EPYC).", "Of these, the runs added for the analysis of the shells (methods run: r²SCAN+rVV10) used 50 vCPU-minutes.", "Of these, the runs added for the analysis of the band edges (methods run: r²SCAN+rVV10) used 36 vCPU-minutes.", "A calculation may also rest on runs that weren't added for it."]}}